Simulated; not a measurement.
{"formula": "Ba2TeI2", "space_group": "P-3m1", "property": "electric field gradients and quadrupole couplings", "method": {"name": "r²SCAN+rVV10", "program": "dft", "known_error": "In our tests on 74 crystals, 83 quadrupole couplings of various elements lay typically 10% from the measured ones, and within 25% four times in five, though small ones can be far off."}, "notes": ["The gradients are for atoms at rest. Vzz is the tensor's principal value of largest size. A coupling is the size of eQVzz/h, for the isotope's tabulated quadrupole moment Q (Stone, IAEA, INDC(NDS)-0833, 2021).", "Spin–orbit coupling is left out, which can move the gradients at and beside Te and I. In our tests it moved some heavy elements' by next to nothing, and Bi's in Bi₂Se₃ by over half.", "The remaining notes are on the crystal's structure and ground state.", "The gap in r²SCAN+rVV10 is typically 20 to 30% too narrow, by our tests.", "With spin–orbit coupling a gap in r²SCAN+rVV10 is usually too narrow, so it needn't be nearer the real one than the gap without."], "values": {"sites": {"Ba": {"Vzz_1e21_V_per_m2": 2.46, "asymmetry": 0.0, "isotope": "137Ba", "quadrupole_coupling_size_MHz": 14.0, "highest_NQR_line_MHz": 7.02}, "Te": {"Vzz_1e21_V_per_m2": -2.62, "asymmetry": 0.0}, "I": {"Vzz_1e21_V_per_m2": -1.5, "asymmetry": 0.0, "Vzz_axis": "along c", "isotope": "127I", "quadrupole_coupling_size_MHz": 25.0, "highest_NQR_line_MHz": 7.49}}}, "structure": {"cell": {"a": 5.068, "c": 10.635}, "sites": [["Ba", "2d", "1/3", "2/3", 0.1873], ["Te", "1a", 0, 0, 0], ["I", "2d", "1/3", "2/3", 0.6451]], "relaxed_in": "r²SCAN+rVV10", "starting_structure": "a calculated one from the Alexandria database"}, "ground_state": {"method": "r²SCAN+rVV10", "program": "dft", "energy_above_hull_meV_per_atom": 61, "magnetic_order": "none"}, "notes_on_the_results": {"notes": ["By Löwdin's projections, I's p orbital along the axis of Vzz holds 1.80 electrons, and the two across it 1.78 each on average. These counts move charge from anions to cations, so they compare only between sites with like neighbours, and to about 0.03 electron. In our tests an imbalance of under 0.2 electron followed the gradient poorly.", "The remaining notes are on the crystal's structure and ground state.", "The crystal's relaxation began in space group C2/m with 5 atoms in the primitive cell, and ended within 0.03 Å of the higher symmetry of space group P-3m1."]}, "run_times": {"this_property": ["r²SCAN+rVV10 single point with electric field gradients (5 atoms, 180 k-points): 18 s on 4 vCPUs (Intel Xeon).", "r²SCAN+rVV10 single point (5 atoms, 180 k-points): 48 s on 4 vCPUs (Intel Xeon).", "Together these used 4.4 vCPU-minutes."]}}